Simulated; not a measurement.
{"formula": "Ca4Cu3Ge", "space_group": "Pmm2", "property": "Bader charges", "method": {"name": "r²SCAN, with Bader's analysis of the density", "program": "our DFT code", "known_error": "In our tests on over 100 crystals, our DFT code's and VASP's mean charges of an element differed by 0.01 e in the median, and by about 0.3 e at most, in perchlorates, where our DFT code's match a calculation with all the electrons."}, "notes": ["Sites are numbered by element in the order of the structure's list, and are given only where an element's atoms differ by 0.05 e or more.", "A Bader charge is not an oxidation state: in a salt it's usually smaller, and in an alloy it also counts how the atoms share the space.", "Our own script averages the atoms' charges, and gives any maximum of the density on a bond between two like atoms of a non-metal or metalloid to those atoms.", "Electrons between the atoms, as in an electride, count as an atom's unless the density has a maximum there."], "structure": {"cell": {"a": 4.271, "b": 4.39, "c": 10.306}, "sites": [["Ca", "1a", 0, 0, 0], ["Ca", "1b", 0, 0.5, 0.4958], ["Ca", "1c", 0.5, 0, 0.2823], ["Ca", "1d", 0.5, 0.5, 0.784], ["Cu", "1a", 0, 0, 0.6934], ["Cu", "1b", 0, 0.5, 0.1924], ["Cu", "1c", 0.5, 0, 0.5853], ["Ge", "1d", 0.5, 0.5, 0.0845]], "relaxed_in": "r²SCAN", "starting_structure": "a calculated one from the Alexandria database"}, "values": {"mean_charges_e": {"Ca": 1.32, "Cu": -1.23, "Ge": -1.58}, "charges_of_unlike_sites_e": {"Cu1": -1.27, "Cu2": -1.1, "Cu3": -1.31}, "mean_basin_volumes_Å3": {"Ca": 16.3, "Cu": 30.9, "Ge": 35.2}}, "ground_state": {"method": "r²SCAN", "program": "our DFT code", "energy_above_hull_meV_per_atom": 77, "magnetic_order": "none"}, "run_times": {"this_property": ["Our DFT code, r²SCAN single point with Bader charges (8 atoms, 432 k-points): 62 s on 4 vCPUs (AMD EPYC)."]}}